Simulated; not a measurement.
{"property": "XPS core-level shifts at a defect", "host": "rock-salt MgO", "formula": "MgO", "space_group": "Fm-3m", "defect": "Li on a site of Mg next to Sc on a site of Mg", "symbol": "Li_Mg–Sc_Mg(0)", "charge": 0, "series": ["Core-level shifts of Li in rock-salt MgO", "Core-level shifts of Sc in rock-salt MgO", "Core-level shifts of the host's atoms around a guest on a site of Mg next to Sc on a site of Mg in rock-salt MgO"], "method": "Every value is calculated by DFT, and not measured, in the plane-wave PAW program VASP 6.6.1. The cell has 160 sites, on a lattice from r²SCAN in our DFT code, with one mean-value k-point, a cutoff of 410 eV and the PAW files Li_GW, Mg_GW, O and Sc_sv. The start is the lowest state of this charge in an earlier search of many sites, shapes and spins, in r²SCAN and HSE06. Its relaxation is in the meta-GGA r²SCAN, as a closed shell. That state's bonds, charges and core levels are used to choose at most three atoms, within 5.5 Å of the defect. On that structure, r²SCAN, the screened hybrid HSE06 and the GGA PBEsol give each one's binding energy as the difference of two total energies (ΔSCF), without and with a whole core hole. Its electron leaves the cell, the valence electrons relax, and the atoms and the other core electrons are held. The hole has no spin, and there is no spin–orbit coupling. Such an energy holds a constant of the PAW file, so only its shift is given, from a reference in the same supercell. Our own code aligns each cell with the perfect one by its far atoms' core levels, and takes out the potential of a charged defect's images, as Kumagai and Oba's point charges (Phys. Rev. B 89, 195205) in the crystal's calculated static permittivity. Bader charges are from critic2, with the smooth valence density summed in the whole density's basins, so they can differ from all-electron ones. The warm-ups start from neutral atoms' density, which in a charged cell draws a harmless warning from VASP's mixer (BRMIX).", "definitions": "A positive shift is to a higher binding energy. It's that between two peaks of one sample, with one Fermi level, in the limit of few defects. A defect that moves the Fermi level also moves all the peaks together, which isn't counted. A charged defect's own potential is counted, with no screening by free carriers or by a nearby defect of the other sign. The initial-state part is from the Kohn–Sham core level in the ground state, and the screening part is the rest, which is negative where the electrons screen the hole better than at the reference. The final state is the one that an SCF with a closed shell reached, and there are no satellites, widths or intensities. Few atoms lie beside a dilute defect, so a shift doesn't show that its peak could be seen. A small v is a vacancy.", "lab_check": "This method missed its lab check, whose mark was a mean miss of 25%. On 36 shifts of a host's atom with one or two known bonds changed, r²SCAN's mean miss was 0.63 eV, or 56% of the measured shifts' mean size (59% in HSE06 and 52% in PBEsol). Of the 34 that were measured at 0.3 eV or more, it gave 33 the right sign and 1 almost no shift, but it gave the smaller shift of Si–H in silicon the wrong sign. All are lines of O, C, Si, Ge or As, so no metal's line was checked, and none was measured at a lone defect in a bulk crystal. They are of the same bond at a surface, at an interface or in a film, where its strain, screening and charge differ. Our shift was too large in 13 of the 14 where our defect was charged (mostly O–H), and too small in 15 of the 22 where it was neutral. On 6 shifts between two forms of a guest, mostly in heavily doped or implanted samples, r²SCAN's mean miss was 2.55 eV (89%), with every sign right. Most of that miss is from two shifts in SiO₂ between forms of opposite charge, which it made about 2.5 times too large.", "known_error": "In our tests in r²SCAN, a cell about twice as large moved 35 shifts at 16 charged defects by a mean 0.02 eV (1.5% of their mean size) and at most 0.08, and 12 shifts at 6 neutral ones by a mean 0.04 eV (6%) and at most 0.15, at a deep defect in silicon. A cutoff of 600 eV with harder PAW files for the light elements moved 20 shifts by a mean 0.01 eV (0.7%). Like atoms' core levels in the perfect cells differ by up to 0.04 eV, and mostly by under 0.01, so a shift of under 0.1 eV means little. Searching 61 defects again, with three times the random moves, found a lower state at 7 of their 183 stable charges (4%).", "lines": [{"line": "Li 1s", "atom": "Li1", "which": "the defect's own Li", "neighbours_in_r²SCAN": "6 O at 2.09 to 2.24 Å", "Bader_charge_in_r²SCAN_e": 0.86, "against": "the line of Li_Mg(-1) in the same crystal", "shift_eV": {"r²SCAN": 0.45, "HSE06": 0.44, "PBEsol": 0.44}, "agreement_between_methods": "The three methods agree on the sign. They span 0.01 eV, or 2% of their mean size.", "parts_in_r²SCAN_eV": {"initial_state": 0.47, "screening": -0.02}, "alignment_and_images_included_in_r²SCAN_eV": 0.4, "reference_sites_in_r²SCAN": [{"neighbours": "6 O at 2.16 Å", "Bader_charge_e": 0.86}]}, {"line": "Sc 2p", "atom": "Sc2", "which": "the defect's own Sc", "neighbours_in_r²SCAN": "6 O at 2.06 to 2.15 Å", "Bader_charge_in_r²SCAN_e": 2.01, "against": "the line of Sc_Mg(+1) in the same crystal", "shift_eV": {"r²SCAN": -0.48, "HSE06": -0.48, "PBEsol": -0.47}, "agreement_between_methods": "The three methods agree on the sign. They span 0.01 eV, or 2% of their mean size.", "parts_in_r²SCAN_eV": {"initial_state": -0.48, "screening": 0.0}, "alignment_and_images_included_in_r²SCAN_eV": -0.42, "reference_sites_in_r²SCAN": [{"neighbours": "6 O at 2.10 Å", "Bader_charge_e": 2.01}]}, {"line": "O 1s", "atom": "O4", "which": "the O whose bonds the defect changes most, or one of several such, which is on or near a site of its own, 2.1 Å from the nearest part of the defect", "neighbours_in_r²SCAN": "1 Sc at 2.06 Å, 4 Mg at 2.07 to 2.12 Å and 1 Li at 2.24 Å", "Bader_charge_in_r²SCAN_e": -1.58, "against": "the line of O in the perfect crystal", "shift_eV": {"r²SCAN": -0.03, "HSE06": 0.01, "PBEsol": -0.02}, "agreement_between_methods": "The three methods agree that it's within 0.1 eV of zero. They span 0.04 eV.", "parts_in_r²SCAN_eV": {"initial_state": 0.21, "screening": -0.24}, "alignment_and_images_included_in_r²SCAN_eV": -0.02, "reference_sites_in_r²SCAN": [{"neighbours": "6 Mg at 2.10 Å", "Bader_charge_e": -1.67}]}], "structure_in_r²SCAN": {"shape": "One Li lies on a 6-fold site of Mg, with 6 O at 2.09 to 2.24 Å. One Sc lies on a 6-fold site of Mg, with 6 O at 2.06 to 2.15 Å. Those two atoms are 3.01 Å apart.", "largest_force_eV_per_Å": 0.02, "nearest_and_most_shifted_atoms": {"columns": "atom, x, y and z (Å from the defect's middle), Bader charge (e), and initial-state shift (eV; Li 1s, Mg 2p, O 1s and Sc 2p) from its own site in the perfect crystal, or for one of the defect's own atoms from its reference", "rows": ["Li1 -1.063 -0.001 1.063 +0.86 +0.47", "Sc2 1.063 0.001 -1.063 +2.01 -0.48", "O3 -0.998 0.002 -1.172 -1.58 +0.21", "O4 1.171 0.002 0.998 -1.58 +0.21", "O5 -3.149 0.001 0.995 -1.66 -0.42", "O6 -0.995 0.001 3.149 -1.66 -0.42", "O7 1.105 -2.104 -1.104 -1.60 +0.53", "O8 1.106 2.107 -1.104 -1.60 +0.53", "O9 1.112 0.002 -3.209 -1.61 +0.45", "O10 3.209 0.001 -1.110 -1.61 +0.44", "O11 -0.992 -2.156 0.991 -1.66 -0.38", "O12 -0.991 2.159 0.991 -1.66 -0.38", "Mg13 -3.072 0.001 3.073 +1.67 -0.14", "Mg14 -3.072 -2.071 1.001 +1.67 -0.13", "Mg15 -1.002 -2.072 3.073 +1.67 -0.13", "Mg16 -1.000 2.074 3.071 +1.67 -0.13"]}, "references": {"Li_Mg(-1)": "One Li lies on a 6-fold site of Mg, with 6 O at 2.16 Å.", "Sc_Mg(+1)": "One Sc lies on a 6-fold site of Mg, with 6 O at 2.10 Å."}, "primitive_cell_Å": ["2.1019 -2.1019 0.0000", "-2.1019 0.0000 -2.1019", "2.1019 2.1019 0.0000"], "supercell_matrix": [[1, 4, 5], [-1, -2, 3], [3, -2, -1]], "nearest_image_Å": 12.6}, "run_times": ["r²SCAN relaxation in VASP, with core levels and a triplet's single point, 3 runs (160 atoms): 426 to 768 s each on 16 vCPUs (AMD EPYC, Intel Xeon).", "r²SCAN relaxation of the perfect cell in VASP, with core levels and Bader charges (160 atoms): 262 s on 16 vCPUs (AMD EPYC).", "r²SCAN single point in VASP, and its Bader charges in critic2, 4 runs (160 atoms): 118 to 300 s each on 16 vCPUs (AMD EPYC, Intel Xeon).", "r²SCAN single points without a core hole and with each, in VASP, from a semilocal warm-up, 4 runs (160 atoms): 268 to 1,176 s each on 16 vCPUs (AMD EPYC).", "HSE06 single point without a core hole, in VASP, from a semilocal warm-up, 4 runs (160 atoms): 438 to 621 s each on 16 vCPUs (AMD EPYC, Intel Xeon).", "HSE06 single point with a core hole, in VASP, from a semilocal warm-up, 6 runs (160 atoms): 470 to 730 s each on 16 vCPUs (AMD EPYC, Intel Xeon).", "PBEsol single points without a core hole and with each, in VASP, from a semilocal warm-up, 4 runs (160 atoms): 115 to 420 s each on 16 vCPUs (AMD EPYC).", "PBEsol single point without a core hole, in VASP, from a semilocal warm-up (160 atoms): 59 s on 16 vCPUs (AMD EPYC)."]}